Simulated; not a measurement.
{"formula": "SrZrSe3", "space_group": "Pnma", "property": "relaxed structure and formation energy", "method": {"name": "r²SCAN+rVV10", "program": "dft", "known_error": "On compounds with a large volume per atom in our tests, it missed measured formation enthalpies by 0.06 eV per atom and volumes by 1.7% on average. Its competing phases and elements may have used any of our builds. Put on one zero, their energies agreed within 0.13 meV per atom in nine of ten, but about one magnetic run in fifty ended in another state."}, "notes": ["A learned potential took the relaxation's first steps, and DFT finished it. No distortion of lower symmetry was looked for, except any that an order of spins or orbitals brings, so the crystal may be unstable against one.", "The hull is built from a list of measured and predicted phases of these elements, in the same method. Most of those were relaxed by a learned potential and then loosely by DFT, which in a few left the potential's cell as it was.", "In our tests the cohesive energies of 22 transition metals missed by 0.4 eV per atom on average, and a compound carries its elements' errors in proportion.", "A label such as Se1 counts that element's sites, in the structure's order.", "The formation energy is relative to fcc Sr (ferromagnetic in r²SCAN+rVV10, unlike the real metal; the moments lower that metal by about 8 meV per Sr atom), ω-Zr (lower in r²SCAN+rVV10 than its usual form) and trigonal Se.", "Our list of phases has no other structure of this formula, so none was compared."], "caution": "Some of these results are doubtful; see the notes after them.", "values": {"formation_energy_eV_per_atom": -1.897, "energy_above_hull_meV_per_atom": 0, "cohesive_energy_eV_per_atom": 5.1, "band_gap_eV": 0.39, "gap_is_direct": true, "least_direct_gap_eV": 0.39, "density_g_per_cm3": 5.36, "volume_Å3_per_atom": 25.75, "magnetic_order": "none", "dimensions_of_bonding": 3, "is_polar": false, "nearest_neighbours_Å": {"Zr–Se": 2.58, "Sr–Se": 3.18}, "neighbours": {"Sr": "9 Se (8 at 3.18 to 3.42 and 1 at 3.89 Å)", "Zr": "6 Se at 2.58 to 2.75 Å [ZrSe₆ octahedron, angles 85 to 96°]", "Se1": "1 Zr at 2.58 Å and 4 Sr (2 at 3.18 and 2 at 3.23 Å)", "Se2": "2 Zr at 2.70 Å (95° apart) and 3 Sr (2 at 3.22 and 1 at 3.42 Å)", "Se3": "3 Zr (2 at 2.71 and 1 at 2.75 Å) and 2 Sr at 3.18 and 3.89 Å"}, "shortest_distances_of_other_pairs_Å": {"Sr–Sr": 3.97, "Zr–Zr": 3.97}, "lowest_mixture_of_other_formulas": [{"formula": "ZrSe2", "space_group": "P-3m1", "share_of_atoms": 0.6, "formation_energy_eV_per_atom": -1.57, "structure_is_from": "the Materials Project"}, {"formula": "SrSe", "space_group": "Fm-3m", "share_of_atoms": 0.4, "formation_energy_eV_per_atom": -2.388, "structure_is_from": "the Materials Project"}], "energy_above_that_mixture_meV_per_atom": 0}, "structure": {"cell": {"a": 8.955, "b": 3.968, "c": 14.495}, "sites": [["Sr", "4c", 0.0619, 0.25, 0.1782], ["Zr", "4c", 0.3293, 0.25, 0.9429], ["Se", "4c", 0.2082, 0.25, 0.7813], ["Se", "4c", 0.3398, 0.25, 0.5139], ["Se", "4c", 0.4815, 0.25, 0.108]], "relaxed_in": "r²SCAN+rVV10", "before_relaxation": {"source": "a calculated one from the Materials Project", "space_group": "Pnma", "cell": {"a": 9.063, "b": 3.993, "c": 14.656}, "sites": [["Sr", "4c", 0.0596, 0.25, 0.1785], ["Zr", "4c", 0.3303, 0.25, 0.9426], ["Se", "4c", 0.2103, 0.25, 0.781], ["Se", "4c", 0.3392, 0.25, 0.5133], ["Se", "4c", 0.4806, 0.25, 0.1078]]}}, "notes_on_the_results": {"notes": ["With a gap as narrow as this crystal's, r²SCAN+rVV10 can put the wrong valley lowest, as it does in Ge.", "Through its 9 Se, Sr shares faces with 4 Sr and 1 Zr, edges with 2 Sr and 4 Zr, and corners with 4 Sr and 5 Zr. Through its 6 Se, Zr shares a face with 1 Sr, edges with 4 Sr and 4 Zr, and corners with 5 Sr.", "The relaxed crystal is itself among the listed phases, one from the Materials Project, and the Materials Project or the COD lists a sample in its space group.", "No moments survive from a start with parallel spins.", "The band gap is direct, at Γ.", "In r²SCAN+rVV10, a gap as narrow as this crystal's is often half the real one, or less."]}, "run_times": {"relaxation_and_ground_state": ["r²SCAN+rVV10 single point, 2 runs (20 atoms): 13 s (30 k-points, light settings) and 22 s (20 k-points, spin-polarised) on 4 vCPUs (AMD EPYC).", "r²SCAN+rVV10 single point, 3 runs (20 atoms): from 9 s (30 k-points, spin-polarised, light settings) to 14 s (96 k-points) on 16 vCPUs (AMD EPYC), summing to 36 s.", "r²SCAN+rVV10 relaxation (20 atoms, 32 k-points, 6 steps): 16 s on 16 vCPUs (AMD EPYC).", "r²SCAN+rVV10 single point with band energies, 2 runs (20 atoms, 48 k-points): 10 s (bands at 4 k-points) and 25 s (bands at 81 k-points) on 16 vCPUs (AMD EPYC).", "Together these used 26 vCPU-minutes."]}}